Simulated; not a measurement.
{"formula": "CoIr2", "space_group": "P-62m", "property": "a calculation that gave no result", "of": {"calculation": "magnetocrystalline anisotropy", "settings": {"functional": "r2SCAN", "self-consistent": false}}, "method": {"name": "magnetocrystalline anisotropy, for the crystal as relaxed in r²SCAN", "program": "dft"}, "notes": ["The remaining notes are on the crystal's structure and ground state.", "r²SCAN puts the magnetic metals Cr, Fe and Co too low in energy beside many of their compounds, so one that has been made can seem unstable, most of all where that element is among its competing phases.", "r²SCAN can give a metal moments that are too large, or that the real one lacks, and can choose the wrong order."], "caution": "The crystal's structure or ground state is in some doubt; see the notes after the results.", "structure": {"cell": {"a": 7.138, "c": 2.686}, "sites": [["Co", "1a", 0, 0, 0], ["Co", "2d", "1/3", "2/3", 0.5], ["Ir", "3f", 0.364, 0, 0], ["Ir", "3g", 0.7016, 0, 0.5]], "relaxed_in": "r²SCAN", "starting_structure": "a calculated one from the Alexandria database"}, "ground_state": {"method": "r²SCAN", "program": "dft", "energy_above_hull_meV_per_atom": 86, "magnetic_order": "antiferromagnetic"}, "notes_on_the_results": {"notes": ["The anisotropy is not settled, since the spins' response to spin–orbit coupling comes out unstable. An unstable response may be the method's fault, or the calculated collinear order may be no minimum.", "The remaining notes are on the crystal's structure and ground state.", "Another structure of this formula, one from Alexandria in space group Immm, lies 40 meV per atom below the crystal.", "In its magnetic order, a distortion shifts atoms by up to 0.01 Å, which is averaged out in the structure that is given."]}, "run_times": {"this_calculation": ["r²SCAN single point with force-theorem magnetic anisotropy, stopped by an error, 3 runs (18 atoms, 200 k-points, spin-polarised): 1.9 to 8.3 min each on 16 vCPUs, summing to 16 min."]}}